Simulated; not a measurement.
{"formula": "Ba2OClF", "space_group": "P3m1", "property": "band gap", "method": {"name": "HSE06, without phonons or spin–orbit coupling, but for the values that name the coupling", "program": "dft", "known_error": "In our tests on crystals other than halides to which it gave 4 to 6 eV, HSE06 missed 14 measured band gaps by 0.4 eV on average, nearly always too narrow, and 28 edges of absorption by as much, either way."}, "structure": {"cell": {"a": 4.368, "c": 7.459}, "sites": [["Ba", "1a", 0, 0, 0], ["Ba", "1b", "1/3", "2/3", 0.4254], ["O", "1a", 0, 0, 0.3271], ["Cl", "1c", "2/3", "1/3", 0.7261], ["F", "1b", "1/3", "2/3", 0.062]], "relaxed_in": "r²SCAN+rVV10", "starting_structure": "a calculated one from the Alexandria database"}, "values": {"band_gap_eV": 4.71, "gap_type": "indirect", "valence_top_at": "M", "conduction_bottom_at": "Γ", "least_direct_gap_eV": 5.01, "least_direct_gap_at": "Γ", "band_gap_with_spin_orbit_eV": 4.7}, "ground_state": {"method": "r²SCAN+rVV10", "program": "dft", "energy_above_hull_meV_per_atom": 20, "band_gap_eV": 3.69, "magnetic_order": "none"}, "notes_on_the_results": {"notes": ["The gap with spin–orbit coupling is HSE06's, less the 0.01 eV that the coupling takes from the gap in r²SCAN on this structure."]}, "run_times": {"this_property": ["HSE06 single point with band energies (5 atoms, 75 k-points, bands at 7 k-points): 11 s on 16 vCPUs (AMD EPYC).", "r²SCAN single point, 2 runs (5 atoms): 4 s (81 k-points) and 7 s (375 k-points) on 4 vCPUs.", "r²SCAN single point with band energies, 2 runs (5 atoms, 81 k-points): 6 s (bands at 31 k-points) and 11 s (bands at 69 k-points) on 4 vCPUs (Intel Xeon).", "r²SCAN+SOC single point with band energies (5 atoms, 81 k-points, with a search for the band edges over many further k-points): 12 s on 16 vCPUs (AMD EPYC).", "Together these used 8.0 vCPU-minutes.", "Of these, the runs added for a study of the band edges with spin–orbit coupling (methods run: r²SCAN, r²SCAN+SOC) used 5.1 vCPU-minutes.", "A calculation may also rest on runs that weren't added for it."]}}